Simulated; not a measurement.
{"formula": "MgZn3O4", "space_group": "Pmn2_1", "property": "large polarons", "method": {"name": "r²SCAN, by Fröhlich's model and Feynman's solution of it, from the band masses, the Born charges and the vibrations at Γ", "program": "dft", "known_error": "In our tests on six simple semiconductors and halides, the electrons' coupling lay within 20% of the value that follows from measurements in five (listed by Devreese, arXiv:cond-mat/0004497) and was half of it in CuCl (whose measured phonon we took from memory), and holes, edges of d or f bands and compounds of Pb, Bi or Po weren't tested."}, "notes": ["Masses are in electron masses, at the polar phonons' energy from each band edge, and α is the Fröhlich coupling. The model leaves out short-range forces, which can trap a carrier whatever its α.", "The remaining notes are on the crystal's structure and ground state.", "The gap of an oxide of Zn, Cd, In or tetravalent Sn in r²SCAN is often half the real one."], "caution": "Some of these results are doubtful; see the notes after them.", "values": {"electron_frohlich_coupling": 0.974, "electron_polaron_binding_meV": 72, "electron_polaron_mass_m_e": 0.31, "hole_frohlich_coupling": 2.96, "hole_polaron_binding_meV": 225, "hole_polaron_mass_m_e": 4.9, "mean_longitudinal_polar_phonon_meV": 73}, "structure": {"cell": {"a": 6.486, "b": 5.617, "c": 5.187}, "sites": [["Mg", "2a", 0, 0.1659, 0], ["Zn", "2a", 0, 0.8307, 0.4997], ["Zn", "4b", 0.2499, 0.3342, 0.5], ["O", "2a", 0, 0.1657, 0.6195], ["O", "2a", 0, 0.8339, 0.1175], ["O", "4b", 0.2487, 0.3326, 0.1178]], "relaxed_in": "r²SCAN", "starting_structure": "a calculated one from the Alexandria database"}, "ground_state": {"method": "r²SCAN", "program": "dft", "energy_above_hull_meV_per_atom": 24, "magnetic_order": "none"}, "notes_on_the_results": {"notes": ["ε∞ is 3.78 and ε₀ is 7.92, and 1/ε∞ − 1/ε₀, as a mean over directions, is 0.138. The longitudinal polar modes that screen most lie between 63 and 78 meV.", "Electrons, at Γ: the conductivity mass is 0.26, and α uses ⟨√m⟩² = 0.26. Summed over the polar modes, α is 0.97, and with a mean phonon of 73 meV the length √(ħ/2mω) is 14.1 Å. The polaron is bound by 72.0 meV, and its mass is 0.31.", "Holes, at Γ: the conductivity mass is 2.6, and α uses ⟨√m⟩² = 2.4, over 2 bands. Summed over the polar modes, α is 2.96, and with a mean phonon of 73 meV the length √(ħ/2mω) is 4.6 Å. The polaron is bound by 225 meV, and its mass is 4.9. The bands' mixing, which is left out, would make the polaron heavier. By direction and band, the masses run from about 1.3 to 3.9 or more, so one mass stands for them only roughly. So heavy a carrier, with so short a length, may really be a small polaron, which this model doesn't describe."]}, "run_times": {"this_property": ["r²SCAN DFPT Γ-point phonons, permittivity and Born charges with their ground state (16 atoms, 96 k-points, further k-points of its own for the field's response): 77 s on 16 vCPUs (AMD EPYC).", "r²SCAN single point with band energies, 3 runs (16 atoms, 48 k-points): from 9 s (bands at 7 k-points) to 16 s (bands at 56 k-points) on 4 vCPUs (AMD EPYC), summing to 35 s.", "Together these used 23 vCPU-minutes."]}}